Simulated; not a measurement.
{"material": "amorphous H₅₀N₁₈Si₁₇C₁₅ at 1.943 g/cm³", "nominal_atomic_percent": {"C": 15.0, "H": 50.0, "N": 18.0, "Si": 17.0}, "how_its_cells_were_made": "Learned potentials (NEPs) cooled 6 melts of about 153 atoms (starting temperature 3700 to 4000 K) at 8.2 to 8.8 K/ps, at the stated density. Of several coolings of each, the amorphous one of lowest energy was annealed by the learned potential PET-MAD. The amorphous ones were 5 from NEP89 and 1 from the NEP fitted to PBEsol. VASP, in r²SCAN+rVV10 without spin, then relaxed each glass's atoms at 0 K. Springs hindered gas molecules from forming while it was hot. The density is an input. So fast a quench leaves far more dangling bonds than a real film has, and the composition may really crystallise or unmix.", "remarks": ["Some of these results are doubtful; see the notes after them."], "cells": 5, "density": {"method": "It's an input.", "g_per_cm3": 1.94}, "pressure": {"method": "The static pressure at that density, in r²SCAN+rVV10 by our DFT code.", "known_error": "It was within 1.5 GPa of VASP's in 19 films. It depends on the quench, and isn't a prediction of a deposited film's stress.", "gpa": 2.0}, "thermal_conductivity": {"method": "Calculated by the harmonic theory of Allen and Feldman, in r²SCAN+rVV10 without spin, by our plane-wave PAW DFT code. That relaxed each cell's atoms again at its volume, to 0.003 eV/Å, and found its force constants by perturbation theory, at 500 eV and the k-point (¼, ¼, ¼). They were interpolated to 4×4×4 wavevectors, with the long-ranged forces of the Born charges. A mode's diffusivity sums its couplings to the others by the heat flux, and we gave that sum's delta function a Gaussian's standard deviation of 1.7 to 1.8 meV, which is four spacings of the lower half of the modes. The modes have Bose–Einstein statistics, and the structure is frozen at every temperature. Anharmonicity, the long free paths of sound waves, any electrons' heat and a film's interfaces are left out.", "known_error": "It failed its check, and can read far too low. For 17 films of silicon nitride, silicon and carbon at room temperature, it gave a median 0.7 of the measured value, and 0.4 to 1.0 for eight in ten. It told them apart no better than one constant does. Hydrogenated silicon came out at a third of the measured value, and a bulk diamond-like carbon at under a tenth. Three carbon films read 0.8 to 1.5 at room temperature, and 0.4 to 0.9 at 100 K.", "numerical_tests": "In tests on ten networks' cells, more k-points moved the value at 300 K by 1% or less, and the Born charges' forces by up to 3%. Twice the atoms raised silicon's by 11%. VASP's force constants, with our own sum, agreed within about 1% in one cell.", "at_300_k_w_per_m_k": 0.782, "its_standard_error_over_the_cells": 0.02, "by_cell_at_300_k_w_per_m_k": {"1": 0.76, "2": 0.74, "3": 0.798, "4": 0.834, "5": 0.779}, "thermal_diffusivity_at_300_k_mm2_per_s": 0.375, "by_temperature_w_per_m_k": {"100 K": 0.366, "150 K": 0.527, "200 K": 0.639, "250 K": 0.721, "300 K": 0.782, "400 K": 0.865, "500 K": 0.915, "600 K": 0.948}}, "minimum_thermal_conductivity": {"method": "Cahill and Pohl's formula, for comparison, with the speeds of sound from Voigt's averages of VASP's r²SCAN+rVV10 elastic constants. For those a learned potential proposed how the ions follow a strain.", "known_error": "For 17 films, the value at 300 K was a median 0.75 of the measured one, and 0.55 to 1.5 for eight in ten. It told them apart no better than one constant does.", "longitudinal_and_transverse_speeds_km_per_s": [7.57, 4.3], "at_300_k_w_per_m_k": 1.6, "at_high_temperature_w_per_m_k": 2.2}, "thermodynamics": {"method": "Our harmonic sums over the same r²SCAN+rVV10 modes of our DFT code, at constant volume.", "known_error": "They weren't checked against measurements. They leave out anharmonicity, expansion, the glass transition and the configurational entropy.", "heat_capacity_j_per_g_k": {"100 K": 0.333, "150 K": 0.55, "200 K": 0.742, "250 K": 0.915, "300 K": 1.07, "400 K": 1.33, "500 K": 1.53, "600 K": 1.68}, "vibrational_entropy_at_300_k_j_per_k_and_mole_of_atoms": 8.75, "zero_point_energy_mev_per_atom": 204.0}, "vibrations": {"method": "Our sums over the same harmonic r²SCAN+rVV10 modes and Allen–Feldman diffusivities of our DFT code, with the cells pooled. A participation ratio is 1 where all atoms share a mode's energy equally.", "known_error": "They weren't checked against measurements. In four cells of various glasses, VASP's wavenumbers agreed within about 5 cm⁻¹ (root mean square). So small a cell describes the lowest band poorly, and overstates a localised mode's participation ratio.", "columns": ["per cent of the modes", "their mean diffusivity in mm²/s", "per cent of the conductivity at 300 K", "their mean participation ratio at Γ", "per cent of the infrared intensity at Γ, by the Born charges of every cell"], "by_wavenumber_per_cm": {"0 to 200": [9.7, 0.66, 40.1, 0.28, 0.5], "200 to 400": [18.4, 0.407, 41.0, 0.34, 3.3], "400 to 600": [9.7, 0.267, 10.9, 0.23, 7.2], "600 to 800": [11.5, 0.125, 3.9, 0.18, 23.8], "800 to 1000": [13.3, 0.156, 3.5, 0.16, 43.7], "1000 to 1200": [6.9, 0.064, 0.5, 0.06, 10.2], "1200 to 1400": [6.3, 0.011, 0.0, 0.05, 2.4], "1400 to 1600": [7.5, 0.016, 0.0, 0.05, 0.8], "2000 to 2200": [0.1, 0.0, 0.0, 0.01, 0.3], "2200 to 2400": [1.3, 0.002, 0.0, 0.01, 2.2], "2800 to 3000": [0.5, 0.001, 0.0, 0.01, 0.3], "3000 to 3200": [11.4, 0.003, 0.0, 0.02, 1.9], "3200 to 3400": [1.0, 0.001, 0.0, 0.01, 0.6], "3400 to 3600": [2.0, 0.001, 0.0, 0.01, 2.6], "3600 to 3800": [0.2, 0.0, 0.0, 0.01, 0.2]}}, "dielectric_response": {"method": "Perturbation theory in r²SCAN+rVV10 by our DFT code, on a shifted 2×2×2 mesh, with the ions' part from the harmonic modes at Γ. One soft mode can dominate that part in a cell, so these are medians over every cell.", "known_error": "These weren't checked against measurements, and defect levels in a quenched cell's gap can inflate them. In 16 cells the electronic constant was a median 7% above that of a method in VASP, and the static one 11%.", "electronic_dielectric_constant": 3.44, "static_dielectric_constant": 5.46, "mean_born_charges_e": {"C": -0.56, "H": 0.03, "N": -2.2, "Si": 2.78}}, "notes_on_the_results": {"remarks": ["At this density 1 of the 6 melts ended with a large hole, or with no network that runs through the cell in all three directions, and is left out.", "The cells together hold free molecules, which a real film might lose: 6 C2H6, 17 CH4."]}, "run_times": ["r²SCAN+rVV10 relaxation, perturbation theory with a field and Allen–Feldman sums in our DFT code, 5 runs (151 to 155 atoms): 860 to 1,828 s each on 16 vCPUs (AMD EPYC)."]}